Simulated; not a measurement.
{"formula": "Sr4P2O", "space_group": "I4/mmm", "property": "spin–orbit splittings at the band edges", "method": {"name": "r²SCAN with spin–orbit coupling", "program": "dft", "known_error": "In our tests on 11 semiconductors with no atom heavier than tellurium, r²SCAN's split-off energies were typically 5% under the measured ones (in Carrier and Wei, arXiv:cond-mat/0403409), while its gaps are usually too narrow, and its spin splittings have had only one test against measurement (Sakano et al., arXiv:1205.3005)."}, "notes": ["The bands, and so the gap, were made self-consistent with spin–orbit coupling, with no atom moved.", "The crystal has an inversion, which with time reversal keeps every level twofold, so no band's spins are split.", "Coordinates of k are in the reciprocal axes of the conventional cell.", "The remaining notes are on the crystal's structure and ground state.", "The gap in r²SCAN+rVV10 is typically 20 to 30% too narrow, by our tests."], "values": {"r²SCAN_gap_without_the_coupling_eV": 1.55, "r²SCAN_gap_with_the_coupling_eV": 1.54, "valence_top_at": "Γ", "conduction_bottom_at": "zone-boundary point k = (0, 0, 1)", "valence_split_off_energy_eV": 0.058, "valence_spin_splitting_meV": 0, "valence_spin_splitting_coefficient_α_eV_Å": 0, "conduction_spin_splitting_meV": 0, "conduction_spin_splitting_coefficient_α_eV_Å": 0}, "structure": {"cell": {"a": 4.785, "c": 15.935}, "sites": [["Sr", "4c", 0, 0.5, 0], ["Sr", "4e", 0, 0, 0.1748], ["P", "4e", 0, 0, 0.3647], ["O", "2a", 0, 0, 0]], "relaxed_in": "r²SCAN+rVV10", "starting_structure": "a guess, made by putting other elements into a known structure and scaling its cell"}, "ground_state": {"method": "r²SCAN+rVV10", "program": "dft", "energy_above_hull_meV_per_atom": 0, "magnetic_order": "none"}, "notes_on_the_results": {"notes": ["Without the coupling, the valence edge at Γ has three levels within 52 meV. With it, the second pair of levels there lies 48 meV lower than the first, and the third 93 meV lower. That fits one threefold level which the crystal field has split, with a split-off energy of 58 meV, though the levels' orbitals weren't examined.", "Without the coupling, the conduction edge isn't a threefold level that lies clear of the other bands, so it gets no split-off energy.", "The remaining notes are on the crystal's structure and ground state.", "The crystal's relaxation began in space group I4mm with 7 atoms in the primitive cell, and ended within 0.03 Å of the higher symmetry of space group I4/mmm."]}, "run_times": {"this_property": ["r²SCAN single point, 2 runs (7 atoms): 7 s (243 k-points) and 8 s (75 k-points) on 4 vCPUs (Intel Xeon).", "r²SCAN single point with band energies, 2 runs (7 atoms, 75 k-points): 6 s (bands at 6 k-points) and 7 s (bands at 39 k-points) on 4 vCPUs (Intel Xeon).", "r²SCAN+SOC single point with band energies (7 atoms, 75 k-points, with a search for the band edges over many further k-points): 7 s on 16 vCPUs (AMD EPYC).", "Together these used 3.7 vCPU-minutes."]}}